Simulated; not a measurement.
{"formula": "HfMnAs2", "space_group": "P-3m1", "property": "optical response and colour of a metal", "method": {"name": "r²SCAN", "program": "dft", "known_error": "In our tests on 21 metals, its reflectance near 633 nm missed the measured one by 4 percentage points in the median, but by 19 to 28 in copper, TiN and AuAl₂, and in an earlier test by 38 in VN."}, "notes": ["The spectrum is that of independent particles, without local fields or spin–orbit coupling. The free electrons' damping isn't calculated, but taken as 0.1 eV. The transitions between bands are smeared by 0.1 eV, and their lifetimes, which would smooth peaks and dips, are left out.", "A reflectance is a flat surface's at normal incidence, and the colour is that of its mirror reflection in daylight. They and ε are means over polarisations. The film is free-standing and has that mean ε, and the sunlight is AM1.5G. The sphere is far smaller than the wavelength, and a value for a range is a mean over photon energy.", "These are the figures of the magnetic order that is given, and can change much with that order. The plasma energy and colour can be far off if the moments are false.", "The lowest plasmon is taken as the first energy at which ε₁ rises through zero with an ε₂ under 2, or under 5 if that zero is sharp. The strongest peak of energy loss can lie far higher. Over 8 eV ε₁ often grazes zero, so the plasmon can be many eV wide, and another zero could have counted. Its energy hasn't been tested against measurement.", "The remaining notes are on the crystal's structure and ground state.", "r²SCAN can give a metal moments that are too large, or that the real one lacks, and can choose the wrong order."], "structure": {"cell": {"a": 3.758, "c": 12.424}, "sites": [["Hf", "2d", "1/3", "2/3", 0.1263], ["Mn", "2d", "1/3", "2/3", 0.3806], ["As", "1a", 0, 0, 0], ["As", "1b", 0, 0, 0.5], ["As", "2d", "1/3", "2/3", 0.7417]], "relaxed_in": "r²SCAN", "starting_structure": "a calculated one from the Open Quantum Materials Database"}, "values": {"unscreened_plasma_energy_of_free_electrons_eV": 3.32, "least_unscreened_plasma_energy_over_polarisations_eV": 2.64, "polarisation_of_plasmon_and_onset": "across c", "lowest_plasmon_eV": 18.6, "interband_onset_eV": null, "reflectance_percent": {"450 nm": 41, "550 nm": 47, "633 nm": 52, "650 nm": 53}, "permittivity_at_633_nm": {"ε1": -1.2, "ε2": 16}, "interband_ε2": {"0.5 eV": 50, "0.75 eV": 39, "1 eV": 34, "1.25 eV": 27, "1.5 eV": 23, "2 eV": 16, "3 eV": 13, "5 eV": 8.8}, "plasmonic_quality_−ε1/ε2_at_633_nm": 0.07, "colour_CIELAB": {"L*": 74, "a*": 2, "b*": 6, "C*": 7}, "sunlight_absorbed_by_an_opaque_piece_percent": 46, "daylight_through_a_10_nm_film_percent": 31, "width_of_hyperbolic_range_eV": 0.0, "absorption_of_a_small_sphere_in_water_um2_per_um3": {"400 to 700 nm": 17, "700 to 1350 nm": 5.7}, "mean_interband_ε2_from_800_to_2500_nm": 33}, "ground_state": {"method": "r²SCAN", "program": "dft", "energy_above_hull_meV_per_atom": 31, "magnetic_order": "ferromagnetic"}, "notes_on_the_results": {"notes": ["The free electrons' plasma energy is 3.32 eV (3.6 across c and 2.6 along c). The plasmon is given for light polarised across c, where the crystal conducts best. That polarisation's ε₁ first rises through zero at 2.03 eV, but with an ε₂ of 15 that is too damped to count as a plasmon. The lowest zero that is sharp, or has little loss, is the plasmon at 18.60 eV.", "For light polarised across c, the ε₂ of the transitions between bands is already over 1 at 0.3 eV, the lowest energy that is looked at, so no onset is given. A clear window, in which it stays under 1 just above the plasmon, is looked for only where the plasmon lies under 5 eV.", "At 633 nm, depending on the polarisation, it reflects 50% across c and 55% along c, a contrast of 5 points.", "The absorption of a small sphere of it in water has no strong, clear peak between 0.5 and 5 eV, but rises to 51 μm² per μm³ by 5 eV. The sphere's plasmon needs ε₁ near −3.5 and a small ε₂.", "From 0.35 eV to 1.66 eV, ε₁ is negative for one polarisation and positive for another, and that is the widest of several such stretches. But to count as hyperbolic it has to be larger in size than ε₂ in both, and no such range is 0.05 eV wide. Within that stretch it comes nearest at 0.65 eV, where ε is −12 + 47i across c and 11 + 43i along c.", "The remaining notes are on the crystal's structure and ground state.", "The crystal lies 31 meV per atom above another structure of this formula, one from our own calculations in space group P-3m1 too but with its atoms arranged differently."]}, "run_times": {"this_property": ["r²SCAN single point with independent-particle optics (8 atoms, 768 k-points, 141 bands, k·p interpolation between the k-points, spin-polarised): 78 s on 16 vCPUs (AMD EPYC)."]}}